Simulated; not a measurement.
{"formula": "SrSnO3", "space_group": "Imma", "property": "point defect", "of": {"defect": "O vacancy", "site": ["O", "8g", 0.25, 0.0402, 0.25]}, "method": {"name": "HSE06 supercell at one k-point, with the atoms relaxed from where r²SCAN left them after a search in PBEsol, and corrected for its size, with r²SCAN's changes of energy in a larger supercell of 130 atoms", "program": "VASP 6.6.1, with our DFT code for the band gap and the permittivities, and pydefect 0.10.1 for the correction", "known_error": "Seven anion vacancies' levels were 0.5 eV from measured ones on average; those tests had no larger supercell and no relaxation in the hybrid."}, "notes": ["An element's sites are numbered in the order in which the structure lists them.", "The remaining notes are on the crystal's structure and ground state.", "The gap in r²SCAN is typically 20 to 30% too narrow, by our tests."], "caution": "Some of these results are doubtful; see the notes after them.", "values": {"host_band_gap_eV": 3.47, "stable_charges": [2, 0], "further_charges_may_be_stable": true, "transition_levels": [{"charges": "+2/0", "above_valence_band_eV": 2.76, "below_conduction_band_eV": 0.71}]}, "structure": {"cell": {"a": 5.717, "b": 8.051, "c": 5.763}, "sites": [["Sr", "4e", 0, 0.25, 0.4927], ["Sn", "4a", 0, 0, 0], ["O", "4e", 0, 0.25, 0.9268], ["O", "8g", 0.25, 0.0402, 0.25]], "relaxed_in": "r²SCAN", "starting_structure": "a calculated one from the Materials Project"}, "ground_state": {"method": "r²SCAN", "program": "our DFT code", "energy_above_hull_meV_per_atom": 0, "magnetic_order": "none"}, "notes_on_the_results": {"notes": ["The perfect crystal gains by a distortion that a defect or a carrier set off in another calculation, so it is probably unstable at 0 K, and these numbers are for the undistorted form.", "Charges from +2 to 0 were calculated, in a supercell of 60 atoms whose images lie 9.9 Å apart. There, at one mean-value k-point, away from Γ, VASP relaxed 13 defect structures with PBEsol, and then, with r²SCAN, the best at each charge that the defect held. A relaxation stops, often at its first step in the second functional, once it is predicted to gain under 4 meV more in the first or 8 meV in the second, and that gain is counted. One that runs out of steps may have up to 50 meV left. The size correction (after Kumagai and Oba) uses a static permittivity of 13 to 22 by axis. Each of two sites of O had its own search through the charges. The numbers here are for the site O2, on which the defect costs least in r²SCAN, to within 0.1 eV, in mid-gap.", "VASP then relaxed the perfect cell and three of the defect's structures in HSE06, on the same lattice. The perfect cell's atoms hardly moved. The valence-band top is the perfect cell's highest level, moved by r²SCAN's step from its k-point to the true top, and the gap of 3.5 eV is HSE06's by our DFT code. These values leave out spin–orbit coupling, which hardly changes the ground state's gap.", "With r²SCAN, VASP also relaxed the states that are stable or nearly so in a larger supercell, of 130 atoms whose images lie 12.7 Å apart, and corrected them likewise. That changed their energies by −0.03 eV at +2, 0.00 eV at +1 and +0.01 eV at 0. HSE06 wasn't run in that cell, and its energies at those charges are given the same changes.", "As the Fermi level rises through the gap, the defect's charge goes from +2 to 0. (+2/0) lies 2.76 eV above the valence-band top and 0.71 eV below the conduction-band bottom. It takes more than one electron at once, but there the charge +1 lies 0.01 eV higher, so near that a negative U isn't shown. No negative state was found to be stable in the gap.", "Counting from the valence-band top, the study from r²SCAN's energies, in the same gap, has (+2/+1) at 2.70 eV; (+1/0) at 2.73 eV.", "At a charge of +2, its 2 nearest Sn (at first 2.06 Å away) move about 0.2 Å outwards. At a charge of 0, its 2 nearest Sn (at first 2.06 Å away) move about 0.15 Å inwards.", "The defect's own relaxation in HSE06 gained 0.02 eV at +2, 0.03 eV at +1 and 0.02 eV at 0.", "The following capture's numbers are only for information, and aren't settled, since one of its two states isn't counted as stable. At a charge of 0 the defect can capture a hole from the valence-band top, which frees 2.75 eV. The atoms then move, by 3.9 amu^½ Å in mass-weighted distance, and give 1.01 eV to phonons, so the emission peaks at 1.75 eV. Of that relaxation, 0.36 eV is the correction for the cell's size, mostly for the ions' polarisation beyond it. The motion and its forces are only those within the cell. By the forces that set off that motion, the phonons' mean energy is 49 meV, and so the Huang–Rhys factor is 21. That makes the band 0.52 eV wide at half its height in the cold, and 0.61 eV at 300 K. The two states' parabolas cross 0.76 eV up, which is the classical barrier to capture without light. Any error in HSE06's gap passes into these energies. This capture is at the level (+1/0), 2.75 eV above the valence-band top and 0.72 eV below the conduction-band bottom. That isn't among the levels above, since the state at a charge of +1 misses being stable by 0.01 eV where it comes nearest. In that state, with one unpaired electron and 30% of the atoms' spin on two Sn, its 2 nearest Sn (at first 2.06 Å away) move about 0.05 Å outwards.", "No run was made at a negative charge, since the search stops where PBEsol shows no level of the defect's own for more electrons, so such a state isn't ruled out.", "The levels on the other site are only for information, and are from r²SCAN's energies in the first supercell, counted from HSE06's valence-band top. On O1 it costs 0.09 eV more in mid-gap, and has (+2/+1) at 2.62 eV; (+1/0) at 2.69 eV.", "HSE06 often makes so wide a gap too narrow, by a few tenths of an eV or, in the widest, by over 2 eV, so levels may lie further from one edge or both than is given, and one just inside the true gap may be missed.", "Another form of this crystal is 4 meV per atom lower, so this one may be unstable to a distortion that this supercell can't hold."]}, "run_times": {"this_property": ["Our DFT code, r²SCAN single point (10 atoms, 4×4×4 k-mesh): 7 s on 4 vCPUs (AMD EPYC).", "Our DFT code, HSE06 single point with band energies (10 atoms, 4×4×4 k-mesh, bands at 1 k-point): 32 s on 16 vCPUs (AMD EPYC).", "Our DFT code, r²SCAN single point with band energies (10 atoms, 5×5×5 k-mesh, bands at 4 k-points): 8 s on 4 vCPUs (AMD EPYC).", "Our DFT code, r²SCAN DFPT Γ-point phonons, permittivity and Born charges with their ground state (10 atoms, 5×5×5 k-mesh, further k-points of its own for the field's response): 25 s on 16 vCPUs (AMD EPYC).", "pydefect, finite-size charge corrections, 18 runs: 2 to 3 s each on 4 vCPUs (AMD EPYC), summing to 42 s.", "Its runs, timed or not, include those on the perfect crystal, and the semilocal search for the defect's structures."]}}